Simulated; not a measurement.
{"formula": "FeCO3", "space_group": "R-3c", "property": "the electronic and static permittivities, Born charges and optical vibrations at Γ", "method": {"name": "the dielectric response, starting from the crystal as relaxed in PBE0", "program": "our DFT code", "run_in": "PBE0", "as_run": ["Our DFT code calculated the response to a field and the vibrations at Γ by perturbation theory in PBE0, for the relaxed crystal, in its magnetic order and averaged over that order's domains. The force constants come from a coarser k-mesh than usual, on which soft polar vibrations come out too soft."], "by_quantity": ["birefringence: PBE0, of the electrons alone, at long wavelengths; in size", "refractive index: PBE0, of the electrons alone, at long wavelengths"], "in_general": "Perturbation theory gives the electronic permittivity and, except in most magnets, the Born charges. Where it can't take the ground state's functional, another stands in. Harmonic vibrations give the ions' part. Against measurements, r²SCAN's electronic permittivity was typically 5% off (HSE06's 2%), at worst 31% high or 66% low, and the top frequency 3%. Across 120 crystals, r²SCAN's static permittivity was typically 4% off below 20, and 21% above. Our DFT code gives the electrons' response and force constants. A repeat uses VASP. Our own scripts take slopes where runs give only forces or Berry phases, impose symmetry and sum rules, find the modes, and apply Gonze and Lee's formulas."}, "caution": "Some of these results are doubtful; see the notes after them.", "structure": {"cell": {"a": 4.69, "c": 15.447}, "sites": [["Fe", "6b", 0, 0, 0], ["C", "6a", 0, 0, 0.25], ["O", "18e", 0.2728, 0, 0.25]], "relaxed_in": "PBE0", "starting_structure": "a measured one from the Crystallography Open Database"}, "values": {"electronic_permittivity": 3.17, "static_permittivity": 7.8, "refractive_index": 1.78, "birefringence": 0.217, "lowest_optical_vibration_at_Γ_in_cm⁻¹": 178, "highest_vibration_at_Γ_without_the_longitudinal_shift_in_cm⁻¹": 1445, "highest_vibration_at_Γ_with_the_longitudinal_shift_in_cm⁻¹": 1612}, "notes_on_the_results": {"notes": ["Our DFT code calculated the response to a field and the vibrations at Γ by perturbation theory in PBE0, for the relaxed crystal, in its magnetic order and averaged over that order's domains. The force constants come from a coarser k-mesh than usual, on which soft polar vibrations come out too soft.", "Electronic permittivity ε∞, with the ions held: 3.42 in the plane of a and b and 2.66 along c, with a mean of 3.17. Well below the gap and above the vibrations, the mean gives a refractive index of 1.780, and the birefringence is 0.217, with the lower index for a field along c.", "Born charges in e, as means over directions: Fe +2.45, C +2.46 (principal values +0.44, +3.48 and +3.48), O −1.64 (principal values −2.70, −1.43 and −0.78).", "Static permittivity, with the ions free and the cell held: 8.46 in the plane of a and b and 6.58 along c, with a mean of 7.83. Of the 4.67 that the ions add to the mean, 1.44 comes from the vibration at 295 cm⁻¹ (kinetic energy 65% O and 29% Fe), 1.14 from that at 208 cm⁻¹ (50% Fe and 49% O) and 1.02 from that at 187 cm⁻¹ (56% O and 38% Fe). The lowest vibration that adds 0.1 or more is at 186 cm⁻¹ (72% Fe and 27% O), and adds 0.22. The polar vibrations' mean frequency, weighted by what each adds and taken over inverse squares, is 240 cm⁻¹.", "Optical vibrations at Γ, without the longitudinal shift, run from 178 to 1445 cm⁻¹, and number 27. The lowest one's kinetic energy is 83% O and 17% C, and the highest one's 74% C and 26% O. With the field that a long polar wave brings, the highest frequency in any direction is 1612 cm⁻¹."]}, "run_times": {"this_calculation": ["Our DFT code, PBE0 DFPT Γ-point phonons with their ground state (20 atoms, 18 k-points, spin-polarised): 58 min on 16 vCPUs (AMD EPYC).", "Our DFT code, PBE0 single point (20 atoms, 40 k-points, spin-polarised): 7.2 min on 16 vCPUs (AMD EPYC).", "Our DFT code, PBE0 DFPT permittivity and Born charges with their ground state (20 atoms, 40 k-points, spin-polarised): 14 min on 32 vCPUs (AMD EPYC).", "Together these used 25 vCPU-hours."]}}